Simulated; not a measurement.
{"formula": "Gd6NiCl10", "space_group": "P-1", "property": "relaxed structure and formation energy", "method": {"name": "r²SCAN+rVV10", "program": "dft"}, "notes": ["The hull is built from a list of measured and predicted phases of these elements, in the same method. Most of those were relaxed by a learned potential and then loosely by DFT, which in a few left the potential's cell as it was.", "In our tests the cohesive energies of 22 transition metals missed by 0.4 eV per atom on average, and a compound carries its elements' errors in proportion.", "A label such as Gd1 counts that element's sites, in the structure's order.", "Our list of phases has no other structure of this formula, so none was compared.", "r²SCAN+rVV10 can choose the wrong magnetic order, or give one to a crystal that really has none."], "caution": "Some of these results are doubtful; see the notes after them.", "structure": {"cell": {"a": 7.04, "b": 8.78, "c": 8.751, "alpha": 110.89, "beta": 97.14, "gamma": 107.52}, "sites": [["Gd", "2i", 0.0158, 0.6828, 0.8878], ["Gd", "2i", 0.1325, 0.0458, 0.7484], ["Gd", "2i", 0.3782, 0.1525, 0.1992], ["Ni", "1a", 0, 0, 0], ["Cl", "2i", 0.0949, 0.3699, 0.834], ["Cl", "2i", 0.1922, 0.7276, 0.6318], ["Cl", "2i", 0.2603, 0.0751, 0.4598], ["Cl", "2i", 0.3844, 0.4802, 0.2842], ["Cl", "2i", 0.4445, 0.8248, 0.0764]], "relaxed_in": "r²SCAN+rVV10", "before_relaxation": {"source": "a guess, made by putting other elements into another crystal's structure, and relaxing or resizing it with learned potentials", "space_group": "P-1", "cell": {"a": 7.154, "b": 8.887, "c": 8.904, "alpha": 109.73, "beta": 96.97, "gamma": 106.57}, "sites": [["Gd", "2i", 0.0298, 0.6921, 0.8967], ["Gd", "2i", 0.135, 0.0519, 0.7536], ["Gd", "2i", 0.367, 0.1482, 0.1948], ["Ni", "1a", 0, 0, 0], ["Cl", "2i", 0.0901, 0.3695, 0.8367], ["Cl", "2i", 0.2097, 0.7449, 0.6489], ["Cl", "2i", 0.2428, 0.0893, 0.4589], ["Cl", "2i", 0.3518, 0.464, 0.2867], ["Cl", "2i", 0.4494, 0.8263, 0.0754]]}}, "values": {"formation_energy_eV_per_atom": -2.176, "energy_above_hull_meV_per_atom": 5, "cohesive_energy_eV_per_atom": 4.75, "band_gap_eV": 0.57, "gap_is_direct": false, "least_direct_gap_eV": 0.7, "density_g_per_cm3": 4.84, "volume_Å3_per_atom": 27.37, "magnetic_order": "antiferromagnetic", "kind_of_order_is_decided_in_this_method": true, "net_moment_μB_per_formula_unit": 0.0, "dimensions_of_bonding": 3, "is_polar": false, "nearest_neighbours_Å": {"Gd–Ni": 2.61, "Gd–Cl": 2.69}, "neighbours": {"Gd1, Gd2 and Gd3": "1 Ni at 2.61 to 2.64 Å and 5 Cl at 2.69 to 2.90 Å", "Ni": "6 Gd (2 at 2.61 and 4 at 2.64 Å) [octahedron, angles 86 to 94°]", "Cl1 and Cl2": "3 Gd at 2.78 to 2.88 Å", "Cl3": "3 Gd (1 at 2.75, 1 at 2.77 and 1 at 2.85 Å)", "Cl4": "2 Gd at 2.69 Å (84° apart)", "Cl5": "4 Gd (1 at 2.85, 1 at 2.89 and 2 at 2.90 Å)"}, "shortest_distances_of_other_pairs_Å": {"Gd–Gd": 3.61}, "lowest_mixture_of_other_formulas": [{"formula": "GdCl2", "space_group": "R3m", "share_of_atoms": 0.75, "formation_energy_eV_per_atom": -2.429, "structure_is_from": "Alexandria"}, {"formula": "Gd3NiCl3", "space_group": "I4_132", "share_of_atoms": 0.206, "formation_energy_eV_per_atom": -1.673, "structure_is_by_analogy": true}, {"formula": "GdNi2", "space_group": "Fd-3m", "share_of_atoms": 0.044, "formation_energy_eV_per_atom": -0.348, "structure_is_from": "the Materials Project"}], "energy_above_that_mixture_meV_per_atom": 5}, "notes_on_the_results": {"notes": ["DFT reaches this structure both by itself and after a learned potential has taken the relaxation's first steps. No distortion of lower symmetry was looked for, except any that an order of spins or orbitals brings, so the crystal may be unstable against one.", "Through its 5 Cl, Gd1 shares edges with 2 Gd, and corners with 6 Gd (Gd–Cl–Gd 83 to 178°). Through its 5 Cl, Gd2 shares edges with 2 Gd, and corners with 7 Gd (Gd–Cl–Gd 82 to 178°). Through its 5 Cl, Gd3 shares edges with 3 Gd, and corners with 5 Gd (Gd–Cl–Gd 82 to 171°). That count leaves out Ni.", "The formation energy is relative to ferromagnetic hcp Gd, ferromagnetic fcc Ni and Cl₂ molecules.", "The band gap is indirect, from the zone-boundary point k = (0.5, 0, 0) to the zone-boundary point k = (0.5, −0.5, 0). The least direct gap lies at the zone-boundary point k = (0.5, 0, 0). Here k is in the reciprocal axes of the conventional cell.", "At its size, the gap in r²SCAN+rVV10 is typically 20 to 40% too narrow, by our tests, and can be under half the real one."], "on_the_method": {"known_error": "On compounds with a large volume per atom in our tests, it missed measured formation enthalpies by 0.06 eV per atom and volumes by 1.7% on average. Its competing phases and elements may have used any of our builds. Put on one zero, their energies agreed within 0.13 meV per atom in nine of ten, but about one magnetic run in fifty ended in another state."}}, "run_times": {"relaxation_and_ground_state": ["The learned potential PET-OMat, first guess at the structure, which DFT may not use (17 atoms): 9 s on 4 vCPUs (AMD EPYC).", "r²SCAN+rVV10 single point, 58 runs (spin-polarised): from 16 s (17 atoms, 36 k-points) to 3.0 min (17 atoms, 128 k-points) on 16 vCPUs, summing to 44 min.", "r²SCAN+rVV10 relaxation, 4 runs (17 atoms, spin-polarised): from 35 s (36 k-points, 6 steps) to 59 s (48 k-points, 5 steps) on 16 vCPUs, summing to 3.0 min.", "r²SCAN+rVV10 single point (17 atoms, 60 k-points, spin-polarised, light settings): 97 s on 16 vCPUs (Intel Xeon).", "r²SCAN+rVV10 single point with band energies, 3 runs (17 atoms, 96 k-points, spin-polarised): from 85 s (bands at 61 k-points) to 2.3 min (bands at 162 k-points) on 16 vCPUs, summing to 5.3 min.", "Together these used 14 vCPU-hours."]}}